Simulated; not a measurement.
{"property": "hyperfine couplings of a paramagnetic defect, as ESR and ENDOR would see them", "host": "monoclinic HfO₂", "formula": "HfO2", "defect": "In on a site of Hf next to Lu on a site of Hf", "symbol": "In_Hf–Lu_Hf", "charge": -1, "spin_S": "1/2", "method": "Every coupling is calculated by DFT, and not measured, in the plane-wave PAW program VASP 6.6.1 (a patched build), with the tensors as in Szász, Hornos, Marsman and Gali (Phys. Rev. B 88, 075202). Each is under its method's name: the screened hybrid HSE06; DD-PBE0, an unscreened hybrid with a share of 1/ε∞ = 0.22 of exact exchange (with ε∞ from r²SCAN in our DFT code); the meta-GGA r²SCAN; or the GGA PBEsol. With less exact exchange a trapped carrier tends to spread further. The cell has 144 sites, on r²SCAN's lattice from our DFT code, with the Γ point alone, a cutoff of 400 eV and the PAW files Hf_sv, In_d, Lu and O. The starting structure and the spin came from an earlier search over sites, shapes and spins, in r²SCAN and HSE06 in our DFT code. HSE06 relaxed it at that spin, aiming at forces under 0.05 eV/Å. Each method was then made self-consistent at that one structure and spin, from HSE06's orbitals. The contact term includes VASP's perturbative term for the core's polarisation at O, which VASP finds with a GGA's potential in every method. It leaves out the frozen core's polarisation at Hf, In and Lu. No quadrupole coupling is given for Lu and Hf, as the field gradient there depends too much on the PAW file or on spin–orbit coupling. The calculation is scalar-relativistic, with no spin–orbit coupling, and so has no g shift and no orbital term. It has no vibrations either. Nuclear spins, moments and abundances are from EasySpin's table, after Stone (IAEA INDC(NDS)-0658 and 0650).", "lab_check": "For nuclei other than transition-metal guests' own, the method passed its check against 73 measured couplings of 45 centres: HSE06's median error in a coupling's size was 7%, with 65 within 30%. DD-PBE0's was 7%, r²SCAN's 10% and PBEsol's 19%. HSE06's median error in 16 measured quadrupole couplings' sizes was 8%, and 58 of 71 centres had the point group of their source's model. Signs weren't checked, and many of the measured values were read from abstracts or from others' tables. Another 8 measured centres have no finished calculation.", "known_error": "In tests in HSE06 on a few centres, the largest coupling of the atom with the most spin changed by up to 7% in a cell twice as large (5 centres, in SiC, AlN, Si₃N₄ and HfO₂), by up to 3% with a higher cutoff and finer grids (9 centres), and by under 1% when relaxed further (10). In the first two of those tests, weaker couplings changed by up to 11% and 6%. All of those were at the Γ point. For five more centres in smaller cells of InGaZnO₄, In₂O₃ and ZnO, three of them at a mean-value point, the higher cutoff and finer grids changed none by over 4%. In narrower gaps the spin reaches further, and the errors are larger: for Se⁺ in Si, in PBEsol, 512 sites on a mesh changed the nearest Si's coupling by about 20%, and a weaker one by over a factor of two. Each PAW file was tested on a few small radicals or free ions, against all-electron X2C in PySCF in the same functional, with the coupling's operator by our own code. Each isotope below has VASP's error in a for the worst test with s-like spin, and for the worst with pure p or d spin, whose a comes from polarisation alone, where there was such a test. Those errors are percentages of the all-electron HSE06 value, and a positive one lies on the side away from zero. With p or d spin, much of r²SCAN's and PBEsol's difference from HSE06 in a is this error in the core's treatment, so b and the atoms' spins compare the functionals more fairly. The field gradients weren't tested in that way. Quadrupole couplings of B, Zn, Ga, Ge and In may be somewhat off. Searching 61 defects again, with three times the random moves, found a lower state at 7 of their 183 stable charges (4%).", "definitions": "Couplings are for H = S·A·I, with the state's whole spin S, and include the sign of the isotope's magnetic moment. The isotropic part a is the contact term. The axial part b is half of the dipolar principal value of largest size, so an axial tensor has a + 2b along its axis and a − b across it. At g = 2, 28.0 MHz splits a line by 1 mT. Vzz is the electric field gradient's principal value of largest size, and η is |Vxx − Vyy|/|Vzz|. In the methods other than HSE06, b and Vzz are from the principal values whose axes lie nearest to HSE06's. An atom's spin is the net spin, in electrons, of all the space that is nearer to it than to any other atom, so a vacancy's is shared among its neighbours. The parts by angular momentum are those within its PAW sphere, which misses much of a diffuse orbital and can take in some of a neighbour's. Places are in Å from the defect's middle. They and the axes are in the Cartesian frame of the primitive cell below. A small v is a vacancy.", "notes": ["In the search this charge was never the lowest, at any Fermi level in the gap, so it would be seen only out of equilibrium, as after light or irradiation."], "structure_in_HSE06": {"in_words": "One In lies on a 7-fold site of Hf, with 7 O at 2.11 to 2.38 Å. One Lu lies on a 7-fold site of Hf, with 7 O at 2.15 to 2.30 Å. Those two atoms are 3.57 Å apart.", "atoms_as_element_x_y_z_spin": ["In 0.26 -1.17 -1.33 0.00", "Lu -0.26 1.17 1.33 0.00", "O 1.41 0.48 -1.98 0.03", "O 2.08 -2.21 -0.98 0.00", "O -0.44 -2.59 -2.76 0.00", "O 1.64 2.14 1.59 0.02", "O -0.90 2.65 -0.17 0.00", "O 1.10 -0.49 0.68 0.84", "O -1.35 2.70 2.55 0.00", "O -1.37 0.02 -0.33 0.00", "O 0.58 0.40 3.27 0.02", "O -1.84 -0.08 2.36 0.00", "O -0.88 -2.68 -0.08 0.00", "O -0.94 0.01 -3.02 0.00"]}, "spin_on_all_atoms_by_element": {"HSE06": {"Hf": -0.02, "In": 0.0, "Lu": 0.0, "O": 1.02}, "DD-PBE0": {"Hf": -0.02, "In": 0.0, "Lu": 0.0, "O": 1.02}, "r²SCAN": {"Hf": -0.03, "In": 0.0, "Lu": 0.01, "O": 1.02}, "PBEsol": {"Hf": -0.03, "In": 0.0, "Lu": 0.01, "O": 1.02}}, "isotopes": {"¹¹⁵In": {"I": "9/2", "γ/2π_MHz/T": 9.386, "Q_barn": 0.77, "natural_abundance_percent": 95.71, "tests_on_radicals": {"with s-like spin": {"all_electron_a_in_HSE06_MHz": 3007, "VASP's_error_percent": {"HSE06": -3, "r²SCAN": 0, "PBEsol": 1}}, "with pure p spin": {"all_electron_a_in_HSE06_MHz": -489, "VASP's_error_percent": {"HSE06": -3, "r²SCAN": 2, "PBEsol": -2}}, "VASP's_error_in_b_in_HSE06_percent": 0}}, "¹⁷⁵Lu": {"I": "7/2", "γ/2π_MHz/T": 4.862, "Q_barn": 3.49, "natural_abundance_percent": 97.41, "tests_on_radicals": {"with pure d spin": "none", "with s-like spin": {"all_electron_a_in_HSE06_MHz": 5765, "VASP's_error_percent": {"HSE06": 9, "r²SCAN": 11, "PBEsol": 10}}, "VASP's_error_in_b_in_HSE06_percent": 13}}, "¹⁷O": {"I": "5/2", "γ/2π_MHz/T": -5.774, "Q_barn": -0.0256, "natural_abundance_percent": 0.038, "tests_on_radicals": {"with s-like spin": {"all_electron_a_in_HSE06_MHz": -275, "VASP's_error_percent": {"HSE06": 3, "r²SCAN": 15, "PBEsol": 6}}, "with pure p spin": {"all_electron_a_in_HSE06_MHz": -58.8, "VASP's_error_percent": {"HSE06": 5, "r²SCAN": 69, "PBEsol": 19}}, "VASP's_error_in_b_in_HSE06_percent": 2}}, "¹⁷⁷Hf": {"I": "7/2", "γ/2π_MHz/T": 1.728, "Q_barn": 3.37, "natural_abundance_percent": 18.6, "tests_on_radicals": {"with pure d spin": "none", "with s-like spin": {"all_electron_a_in_HSE06_MHz": 511, "VASP's_error_percent": {"HSE06": 10, "r²SCAN": 10, "PBEsol": 12}}, "VASP's_error_in_b_in_HSE06_percent": -7}}}, "about_the_shells": "No symmetry was imposed on the runs. The approximate point group has those of the crystal's operations that keep the nearby atoms within 0.07 Å (0.2 Å in a flexible network, if its bonds match), and the main spins and their couplings within 15%, in HSE06 or on a mesh if one was run. Spins and tensors are averaged over it, since the supercell and its k-point often have less symmetry than the defect. Where they split like nuclei by more than that, the group found is too low. A shell is the nuclei of one element that lie about as far from the defect's middle and whose principal values match within about 5% of the largest, by symmetry or by chance. Its values are their mean, and its place, neighbours and axis are those of one of them. Only the defect's own atoms, those with the most spin and the most strongly coupled are given, and none that lies nearly as close to the defect's image in the next cell. The values are for one frozen structure, whose spin can be gathered on fewer atoms than ESR finds. A real centre that hops or tunnels between like distortions shows their average, and one on another of the host's sites may differ.", "approximate_point_group": "C1", "shells": [{"nucleus": "¹¹⁵In", "count": 1, "role": "the defect's own", "place_Å": "0.26 -1.17 -1.33", "from_the_nearest_atom_with_the_most_spin_Å": 2.28, "neighbours": "7 O at 2.11 to 2.38 Å", "spin_on_each_atom": {"HSE06": -0.004, "DD-PBE0": -0.004, "r²SCAN": -0.004, "PBEsol": -0.003}, "spin_in_its_sphere_in_HSE06": {"s": -0.002, "p": -0.004}, "isotropic_a_MHz": {"HSE06": -55.0, "DD-PBE0": -54.9, "r²SCAN": -60.9, "PBEsol": -64.1}, "axial_b_MHz": {"HSE06": -1.15, "DD-PBE0": -1.1, "r²SCAN": -1.12, "PBEsol": -0.8}, "principal_values_in_HSE06_MHz": [-57.3, -54.5, -53.1], "axis_of_b_in_HSE06": "0.26 0.42 0.87", "quadrupole_coupling_eQVzz/h_MHz": {"HSE06": 108, "DD-PBE0": 106, "r²SCAN": 97.3, "PBEsol": 89.6}, "η_in_HSE06": 0.7}, {"nucleus": "¹⁷⁵Lu", "count": 1, "role": "the defect's own", "place_Å": "-0.26 1.17 1.33", "from_the_nearest_atom_with_the_most_spin_Å": 2.23, "neighbours": "7 O at 2.15 to 2.30 Å", "spin_on_each_atom": {"HSE06": -0.002, "DD-PBE0": -0.001, "r²SCAN": 0.008, "PBEsol": 0.011}, "spin_in_its_sphere_in_HSE06": {"s": -0.001, "p": -0.001, "d": -0.006, "f": 0.004}, "isotropic_a_MHz": {"HSE06": -33.7, "DD-PBE0": -33.1, "r²SCAN": -24.7, "PBEsol": -21.8}, "axial_b_MHz": {"HSE06": 1.33, "DD-PBE0": 1.26, "r²SCAN": 2.28, "PBEsol": 0.85}, "principal_values_in_HSE06_MHz": [-36.1, -33.9, -31.0]}, {"nucleus": "¹⁷O", "count": 1, "role": "the one with the most spin in HSE06", "place_Å": "1.10 -0.49 0.68", "neighbours": "1 Hf at 2.10 Å, 1 Lu at 2.23 Å and 1 In at 2.28 Å", "spin_on_each_atom": {"HSE06": 0.843, "DD-PBE0": 0.825, "r²SCAN": 0.717, "PBEsol": 0.535}, "spin_in_its_sphere_in_HSE06": {"s": 0.011, "p": 0.667}, "isotropic_a_MHz": {"HSE06": -42.9, "DD-PBE0": -40.5, "r²SCAN": -82.9, "PBEsol": -18.6}, "core's_part_of_a_in_HSE06_MHz": 105, "axial_b_MHz": {"HSE06": -124, "DD-PBE0": -122, "r²SCAN": -107, "PBEsol": -77.7}, "principal_values_in_HSE06_MHz": [-290, 81.6, 80.0], "axis_of_b_in_HSE06": "0.44 0.70 -0.57", "quadrupole_coupling_eQVzz/h_MHz": {"HSE06": -14.9, "DD-PBE0": -14.6, "r²SCAN": -12.6, "PBEsol": -8.63}, "η_in_HSE06": 0.13}, {"nucleus": "¹⁷O", "count": 1, "place_Å": "1.51 -2.94 1.61", "from_the_nearest_atom_with_the_most_spin_Å": 2.65, "neighbours": "3 Hf at 2.05 to 2.15 Å", "spin_on_each_atom": {"HSE06": 0.077, "DD-PBE0": 0.083, "r²SCAN": 0.101, "PBEsol": 0.113}, "spin_in_its_sphere_in_HSE06": {"s": 0.002, "p": 0.069}, "isotropic_a_MHz": {"HSE06": -15.0, "DD-PBE0": -14.5, "r²SCAN": -19.5, "PBEsol": -9.52}, "core's_part_of_a_in_HSE06_MHz": 11.2, "axial_b_MHz": {"HSE06": -13.3, "DD-PBE0": -14.2, "r²SCAN": -16.9, "PBEsol": -17.6}, "principal_values_in_HSE06_MHz": [-41.6, -1.84, -1.38], "axis_of_b_in_HSE06": "-0.41 0.91 -0.04", "quadrupole_coupling_eQVzz/h_MHz": {"HSE06": -1.47, "DD-PBE0": -1.54, "r²SCAN": -1.72, "PBEsol": -1.71}, "η_in_HSE06": 0.67}, {"nucleus": "¹⁷⁷Hf", "count": 1, "place_Å": "2.87 -1.59 0.88", "from_the_nearest_atom_with_the_most_spin_Å": 2.1, "neighbours": "7 O at 2.05 to 2.21 Å", "spin_on_each_atom": {"HSE06": -0.015, "DD-PBE0": -0.015, "r²SCAN": -0.016, "PBEsol": -0.012}, "spin_in_its_sphere_in_HSE06": {"s": -0.001, "p": -0.001, "d": -0.016}, "isotropic_a_MHz": {"HSE06": -21.7, "DD-PBE0": -21.3, "r²SCAN": -20.9, "PBEsol": -15.5}, "axial_b_MHz": {"HSE06": -0.82, "DD-PBE0": -0.78, "r²SCAN": -0.69, "PBEsol": -0.42}, "principal_values_in_HSE06_MHz": [-23.4, -21.5, -20.3], "axis_of_b_in_HSE06": "0.82 -0.57 -0.06"}, {"nucleus": "¹⁷O", "count": 1, "place_Å": "1.41 0.48 -1.98", "from_the_nearest_atom_with_the_most_spin_Å": 2.85, "neighbours": "2 Hf at 2.01 to 2.13 Å and 1 In at 2.11 Å", "spin_on_each_atom": {"HSE06": 0.03, "DD-PBE0": 0.032, "r²SCAN": 0.046, "PBEsol": 0.059}, "spin_in_its_sphere_in_HSE06": {"s": 0.001, "p": 0.027}, "isotropic_a_MHz": {"HSE06": -6.32, "DD-PBE0": -6.11, "r²SCAN": -8.68, "PBEsol": -4.83}, "core's_part_of_a_in_HSE06_MHz": 4.43, "axial_b_MHz": {"HSE06": -5.52, "DD-PBE0": -5.87, "r²SCAN": -7.93, "PBEsol": -9.27}, "principal_values_in_HSE06_MHz": [-17.4, -0.92, -0.68], "axis_of_b_in_HSE06": "-0.22 -0.09 0.97", "quadrupole_coupling_eQVzz/h_MHz": {"HSE06": -2.36, "DD-PBE0": -2.34, "r²SCAN": -2.08, "PBEsol": -1.93}, "η_in_HSE06": 0.74}, {"nucleus": "¹⁷O", "count": 1, "place_Å": "1.64 2.14 1.59", "from_the_nearest_atom_with_the_most_spin_Å": 2.83, "neighbours": "2 Hf at 2.00 to 2.09 Å and 1 Lu at 2.15 Å", "spin_on_each_atom": {"HSE06": 0.021, "DD-PBE0": 0.024, "r²SCAN": 0.034, "PBEsol": 0.046}, "spin_in_its_sphere_in_HSE06": {"s": 0.001, "p": 0.02}, "isotropic_a_MHz": {"HSE06": -4.57, "DD-PBE0": -4.59, "r²SCAN": -7.04, "PBEsol": -4.6}, "core's_part_of_a_in_HSE06_MHz": 3.2, "axial_b_MHz": {"HSE06": -4.03, "DD-PBE0": -4.36, "r²SCAN": -5.97, "PBEsol": -7.31}, "principal_values_in_HSE06_MHz": [-12.6, -0.6, -0.48], "axis_of_b_in_HSE06": "-0.05 0.84 0.53", "quadrupole_coupling_eQVzz/h_MHz": {"HSE06": 1.0, "DD-PBE0": 1.02, "r²SCAN": 1.13, "PBEsol": 1.13}, "η_in_HSE06": 0.18}, {"nucleus": "¹⁷O", "count": 1, "place_Å": "0.58 0.40 3.27", "from_the_nearest_atom_with_the_most_spin_Å": 2.79, "neighbours": "2 Hf at 2.01 to 2.03 Å and 1 Lu at 2.25 Å", "spin_on_each_atom": {"HSE06": 0.022, "DD-PBE0": 0.024, "r²SCAN": 0.041, "PBEsol": 0.057}, "spin_in_its_sphere_in_HSE06": {"s": 0.001, "p": 0.02}, "isotropic_a_MHz": {"HSE06": -2.9, "DD-PBE0": -2.82, "r²SCAN": -5.79, "PBEsol": -2.75}, "core's_part_of_a_in_HSE06_MHz": 3.33, "axial_b_MHz": {"HSE06": -4.17, "DD-PBE0": -4.55, "r²SCAN": -7.06, "PBEsol": -9.01}, "principal_values_in_HSE06_MHz": [-11.2, 1.38, 1.17], "axis_of_b_in_HSE06": "-0.25 0.58 0.78", "quadrupole_coupling_eQVzz/h_MHz": {"HSE06": 1.04, "DD-PBE0": 1.05, "r²SCAN": 1.19, "PBEsol": 1.18}, "η_in_HSE06": 0.48}], "agreement_between_methods": {"about": "Each is against HSE06. The overlap is 1 − Σ|s − s′|/Σ(|s| + |s′|) over all atoms, and is 1 where their spins are the same. The counts and the mean are over the shells above that have a principal value of 5 MHz or more in HSE06, and the mean is of the changes' sizes, in the principal value whose axis lies nearest to that of HSE06's largest. DD-PBE0 has nearly HSE06's share of exact exchange in this host, so their agreement is little test.", "DD-PBE0": {"overlap_of_the_atoms'_spins": 0.98, "shells_with_the_same_sign_of_a": "8 of 8", "same_strongest_shell": true, "mean_change_in_the_largest_principal_value_percent": 3}, "r²SCAN": {"overlap_of_the_atoms'_spins": 0.87, "shells_with_the_same_sign_of_a": "8 of 8", "same_strongest_shell": true, "mean_change_in_the_largest_principal_value_percent": 29}, "PBEsol": {"overlap_of_the_atoms'_spins": 0.7, "shells_with_the_same_sign_of_a": "8 of 8", "same_strongest_shell": true, "mean_change_in_the_largest_principal_value_percent": 40}}, "host_crystal": {"space_group": "P2_1/c", "primitive_cell_Å": ["5.1136 0.0000 -0.0068", "0.0000 5.1816 0.0000", "-0.8647 0.0000 5.2237"], "supercell_matrix": [[-1, 2, -1], [1, 2, 1], [2, -1, -1]], "nearest_image_Å": 12.4}, "run_times": ["a rough start in PBEsol or PBEsol+U, an HSE06 relaxation, and the couplings in HSE06 and then in the three other methods, in VASP (144 atoms): 13,550 s on 16 vCPUs (Intel Xeon)."]}